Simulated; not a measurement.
{"formula": "RbV2IO8", "space_group": "C2/m", "property": "effective masses", "method": {"name": "r²SCAN without spin–orbit coupling or phonons, as the bare bands' conductivity masses, averaged over each edge's carriers at 300 K", "program": "The DFT code and BoltzTraP2 26.3.1", "known_error": "We have no test on bands as narrow as its holes', whose masses depend strongly on the functional, and whose real carriers often hop as small polarons, while in our tests the electrons' masses of 12 semiconductors were 8% off HSE06's."}, "notes": ["A carrier's mass is the harmonic mean over directions.", "The distance to the next band is the least at one k-point, among the states within 0.1 eV of the edge.", "Spin–orbit coupling on its heavy atoms can change the masses markedly.", "Coordinates of k are in the reciprocal axes of the conventional cell.", "The remaining notes are on the crystal's structure and ground state.", "The gap in r²SCAN is typically 20 to 30% too narrow, by our tests."], "structure": {"cell": {"a": 8.886, "b": 5.744, "c": 8.228, "beta": 94.7}, "sites": [["Rb", "2a", 0, 0, 0], ["V", "4i", 0.376, 0, 0.7], ["I", "2c", 0, 0, 0.5], ["O", "4i", 0.2306, 0, 0.5455], ["O", "4i", 0.3141, 0, 0.8786], ["O", "8j", 0.0141, 0.2468, 0.3192]], "relaxed_in": "r²SCAN", "starting_structure": "a calculated one from the Alexandria database"}, "values": {"electron_mass_mₑ": 1.1, "electron_masses_by_direction_mₑ": {"along b": 0.63, "along a": 0.97, "normal to the ab plane": 36}, "electron_density_of_states_mass_mₑ": 1.9, "effective_density_of_conduction_states_at_300_K_per_cm3": 6.5e+19, "conduction_bottom_at": "zone-boundary point k = (1, 0, 0)", "distance_to_the_next_conduction_band_eV": 0.43, "hole_mass_mₑ": 3.2, "hole_masses_by_direction_mₑ": {"along b": 1.9, "at 2° from the normal to the bc plane": 3.0, "at 2° from c": 16}, "hole_density_of_states_mass_mₑ": 3.4, "effective_density_of_valence_states_at_300_K_per_cm3": 1.6e+20, "valence_top_at": "Γ", "distance_to_the_next_valence_band_eV": 1.19}, "ground_state": {"method": "r²SCAN", "program": "dft", "energy_above_hull_meV_per_atom": 78, "magnetic_order": "none"}, "run_times": {"this_property": ["r²SCAN single point with band energies, 5 runs (12 atoms, 48 k-points): from 6 s (bands at 78 k-points) to 37 s (bands at 320 k-points) on 16 vCPUs (Intel Xeon), summing to 94 s.", "BoltzTraP2, band interpolation and Boltzmann transport (12 atoms, 3 bands, 601 irreducible k-points): 5 s on 4 vCPUs (Intel Xeon).", "Together these used 25 vCPU-minutes."]}}